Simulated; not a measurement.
{"formula": "BaY2CuO5", "space_group": "Pnma", "property": "relaxed structure and ground state", "method": {"name": "revPBE+D3", "program": "dft", "in_general": "The crystal is relaxed with density functional theory in a plane-wave PAW code, using revPBE+D3, with spin. That is revPBE, a GGA functional, with the D3(BJ) correction for dispersion forces. DFT starts from a learned potential's guess (PET-MAD or PET-OMat) where that lies near the starting structure, and from the starting structure too where the guess goes far. A few collinear magnetic orders are tried wherever a moment survives, and the relaxation keeps the starting symmetry unless such an order lowers it. All this is at 0 K, for perfectly ordered crystals, without zero-point energy, spin–orbit coupling or a Hubbard U."}, "values": {"volume_Å3_per_atom": 13.67, "density_g_per_cm3": 6.19, "formation_energy_eV_per_atom": -2.697, "band_gap_eV": 0.9, "least_direct_gap_eV": 0.9, "magnetic_order": "antiferromagnetic", "net_spin_moment_μB_per_formula_unit": 0.0, "largest_atomic_spin_moment_μB": 0.55}, "structure": {"cell": {"a": 12.154, "b": 5.662, "c": 7.151}, "sites": [["Ba", "4c", 0.0946, 0.25, 0.0701], ["Y", "4c", 0.2123, 0.25, 0.615], ["Y", "4c", 0.4259, 0.25, 0.8966], ["Cu", "4c", 0.3389, 0.25, 0.2827], ["O", "4c", 0.4008, 0.25, 0.5819], ["O", "8d", 0.0669, 0.5061, 0.6644], ["O", "8d", 0.2271, 0.0035, 0.3562]], "relaxed_in": "revPBE+D3", "starting_structure": "a measured one from the Crystallography Open Database", "before_relaxation": {"space_group": "Pnma", "cell": {"a": 12.179, "b": 5.659, "c": 7.132}, "sites": [["Ba", "4c", 0.0952, 0.25, 0.0698], ["Y", "4c", 0.2118, 0.25, 0.6163], ["Y", "4c", 0.4261, 0.25, 0.8958], ["Cu", "4c", 0.3406, 0.25, 0.2873], ["O", "4c", 0.3996, 0.25, 0.5801], ["O", "8d", 0.0675, 0.5072, 0.6655], ["O", "8d", 0.2276, 0.0044, 0.3562]]}}, "measured": ["Measured at 293 K: a = 12.179 Å, b = 5.659 Å and c = 7.132 Å (Hsu et al., Acta Crystallographica B, 1996; COD 2101545). The relaxed volume is 0.1% larger. In the measured cell, the relaxed fractional coordinates put every atom within 0.04 Å of its measured place."], "notes_on_the_results": {"notes": ["Relaxed BaY₂CuO₅: space group Pnma, 36 atoms in the primitive cell, 13.67 Å³ per atom, 6.19 g/cm³", "Neighbours: Ba has 11 O at 2.59 to 3.26 Å. Y1 has 7 O at 2.30 to 2.36 Å. Y2 has 7 O at 2.27 to 2.37 Å and 1 Cu at 2.96 Å. Cu has 5 O (2 at 1.98, 2 at 2.02 and 1 at 2.27 Å) and 2 Y at 2.83 and 2.96 Å [CuO₅ square pyramid]. O1 has 1 Cu at 2.27 Å, 2 Y at 2.27 and 2.30 Å and 3 Ba (1 at 2.59 and 2 at 2.83 Å). O2 and O3 have 1 Cu at 1.98 to 2.02 Å, 3 Y at 2.29 to 2.37 Å and 2 Ba at 2.95 to 3.26 Å. The shortest Ba–Cu distance is 3.28 Å, Y–Y 3.29 Å, Ba–Y 3.56 Å and Ba–Ba 3.78 Å.", "Formation energy: −2.697 eV per atom, from bcc Ba (space group Im-3m), hcp Y (space group P6_3/mmc), fcc Cu (space group Fm-3m) and O₂ molecules.", "Magnetism: antiferromagnetic, with no net moment. Spins are opposed in half of the Cu–Cu pairs at 5.05 Å and in all at 5.66 Å. The spins form alternating (011) layers, 4.4 Å apart. The moments within atomic spheres, whose radii are about 0.4 of each atom's shortest bond and so grow with it, are Cu ±0.55, O2 ±0.09, O3 ±0.09 μB.", "This is the lowest state found from 14 collinear starts. On the structure relaxed from parallel spins, rougher runs with fewer k-points give the states these energies in meV per Cu, by the share of Cu–Cu pairs that are opposed: this order (half at 5.05 Å, half at 5.75 Å, none at 6.09 Å and all at 7.15 Å), −16.6; half at 5.05 Å, half at 5.75 Å, none at 6.09 Å and none at 7.15 Å, −16.6; none at 5.05 Å, all at 5.75 Å, all at 6.09 Å and none at 7.15 Å, −14.1; all at 5.05 Å, none at 5.75 Å, all at 6.09 Å and none at 7.15 Å, −11.5; parallel, 0. With the full k-points, and relaxed only where that promised a gain, this state lies 17.1 meV per Cu below parallel spins. This order promised next to none, so its structure is the one to which the parallel start relaxed. The list leaves out further states, from −11.2 up.", "Band gap (revPBE+D3): 0.90 eV, direct. That is in the zone of the magnetic cell, which is twice as large as the crystal's primitive cell and folds its bands."]}, "run_times": {"this_calculation": ["The learned potential PET-MAD, first guess at the structure, which DFT may not use (36 atoms): 17 s on 4 vCPUs (AMD EPYC).", "revPBE+D3 single point, 9 runs (36 atoms): from 10 s (24 k-points, light settings) to 60 s (24 k-points, spin-polarised, light settings) on 4 vCPUs, summing to 4.3 min.", "revPBE+D3 single point, 14 runs (spin-polarised): from 8 s (36 atoms, 24 k-points, light settings) to 42 s (72 atoms, 48 k-points) on 16 vCPUs, summing to 5.6 min.", "revPBE+D3 relaxation (36 atoms, 40 k-points, spin-polarised, 6 steps): 21 s on 16 vCPUs (AMD EPYC).", "revPBE+D3 single point with band energies, 3 runs (72 atoms, 48 k-points, spin-polarised): from 2.0 min (bands at 48 k-points) to 2.6 min (bands at 56 k-points) on 16 vCPUs, summing to 7.0 min.", "s-dftd3, D3 dispersion energies at several volumes (36 atoms): 1 s on 4 vCPUs (AMD EPYC).", "Together these used 3.8 vCPU-hours."]}}